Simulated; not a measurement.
{"series": "Substitutional O at the perfect 60° dislocation (glide set) in diamond-cubic elements", "what_changes": "the host", "about": "These values are gathered from the members' own records, and the series may have further members that aren't given here. A pair of members is compared in the methods that have both. The methods disagree on it if two put it in opposite orders, each by more than any stated margin, and it's otherwise too close to tell if one is within that margin. Signs are counted likewise. A percentage is null where the mean size is within the margin. Agreement between methods doesn't show that they're right.", "quantities": [{"quantity": "the binding energy at the best place found, with the Fermi level at mid-gap unless a note says otherwise, in eV (positive for attraction)", "methods_and_checks": ["Plane-wave PAW DFT, on periodic arrays of dislocations 1 to 4 nm apart. r²SCAN relaxed the structures, and the other methods are single points. This kind of calculation missed its small check against measurements. In Si, r²SCAN binds neutral O 44% and neutral B 90% more strongly than measured, and neutral Au 53% more weakly, though measurements average over sites. A weaker check of sites, mostly against images of nitride alloys, passed with 9 of 10: in eight cases in GaN, AlN and diamond (four from one experiment) r²SCAN puts the solute on the observed side of the core, as its size alone would, and in GaN it picks the dislocation that gathers more Al, but not the one that gathers more Mg. Binding energies in other hosts, and the charge levels, are unchecked."], "members": [{"member": "diamond", "r²SCAN": 4.56, "HSE06": 4.63, "dielectric-dependent r²SCAN hybrid": 4.51}, {"member": "Si", "note": "In r²SCAN the clean cell would itself take up charge at that Fermi level, so the neutral line isn't the true reference there.", "r²SCAN": 2.88, "HSE06": 3.02, "dielectric-dependent r²SCAN hybrid": 2.99}], "agreement": {"margin": 0.03, "all methods": {"on_each_member's_sign": {"agree": 2, "disagree": 0}, "on_each_pair's_order": {"agree": 1, "disagree": 0}}, "HSE06 against r²SCAN": {"on_each_member's_sign": {"agree": 2, "disagree": 0}, "on_each_pair's_order": {"agree": 1, "disagree": 0}, "mean_difference": 0.105, "mean_absolute_difference_as_percent_of_the_mean_size": 2.8, "mean_absolute_difference_in_changes_between_members_as_percent_of_their_mean_size": 4.2}, "dielectric-dependent r²SCAN hybrid against r²SCAN": {"on_each_member's_sign": {"agree": 2, "disagree": 0}, "on_each_pair's_order": {"agree": 1, "disagree": 0}, "mean_difference": 0.03, "mean_absolute_difference_as_percent_of_the_mean_size": 2.2, "mean_absolute_difference_in_changes_between_members_as_percent_of_their_mean_size": 9.5}}}]}